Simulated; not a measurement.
{"formula": "BaIr4Sn6", "space_group": "I-42m", "property": "vacancy", "of": {"defect": "Ir vacancy", "charge": 0}, "method": {"name": "r²SCAN supercell, relaxed in a fixed cell", "program": "dft", "known_error": "In 25 pure metals the vacancy's energy was 0.3 eV from the measured one on average and up to 1.1 eV off; no alloy or metallic compound was checked, and of magnetic compounds only two oxides, whose O vacancies were 0.3 and 0.9 eV too high."}, "notes": ["It is in a supercell of 55 atoms that repeats every 10.1 Å.", "In the compound the chemical potential of Ir is at most its element's, and wherever it is lower, the vacancy costs less by as much.", "The values leave out spin–orbit coupling."], "values": {"formation_energy_with_its_atom_put_in_its_element_eV": 1.76, "the_same_with_no_atom_moved_eV": 1.96, "element_as": "fcc Ir (space group Fm-3m)", "change_of_net_moment_muB": 0.0}, "structure": {"cell": {"a": 7.116, "c": 9.68}, "sites": [["Ba", "2a", 0, 0, 0], ["Ir", "8i", 0.1756, 0.1756, 0.4165], ["Sn", "4c", 0, 0.5, 0], ["Sn", "8i", 0.1729, 0.1729, 0.6976]], "relaxed_in": "r²SCAN", "starting_structure": "a calculated one from the Open Quantum Materials Database"}, "ground_state": {"method": "r²SCAN", "program": "dft", "energy_above_hull_meV_per_atom": 0, "magnetic_order": "none"}, "notes_on_the_results": {"notes": ["Relaxing moves the nearest atoms: 6 Sn by 0.03 to 0.23 Å inwards; 2 Ir by 0.04 Å outwards.", "A learned potential (PET-OMat) gave DFT its first guess, and found no other low minimum by pushing the atoms around this vacancy."]}, "run_times": {"this_property": ["The learned potential PET-OMat, relaxations of a supercell with a vacancy (54 atoms, 1 defect position): 25 s on 16 vCPUs (AMD EPYC).", "r²SCAN relaxation in a fixed cell, 2 runs (18 k-points): 92 s (55 atoms, 4 steps) and 2.1 min (54 atoms, 5 steps) on 16 vCPUs (Intel Xeon).", "r²SCAN single point, 5 runs: from 87 s (54 atoms, 18 k-points) to 5.0 min (54 atoms, 135 k-points) on 16 vCPUs (Intel Xeon), summing to 16 min.", "r²SCAN single point (11 atoms, 90 k-points): 30 s on 4 vCPUs (Intel Xeon).", "Together these used 5.3 vCPU-hours.", "Its runs, timed or not, include those on the perfect crystal, but not any shared ones behind its element's energy."]}}